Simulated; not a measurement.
{"formula": "CrTiN2", "space_group": "R-3m", "property": "band gap", "method": {"name": "HSE06, without phonons or spin–orbit coupling", "program": "dft", "known_error": "In our tests HSE06 left no gap in two magnets that are measured to have one of about 1 eV or more."}, "notes": ["The calculation keeps the crystal's symmetry, so it could miss a gap that needs orbitals or charges to order, or atoms to pair.", "The remaining notes are on the crystal's structure and ground state.", "r²SCAN can give a metal moments that are too large, or that the real one lacks, and can choose the wrong order."], "structure": {"cell": {"a": 2.993, "c": 14.196}, "sites": [["Cr", "3a", 0, 0, 0], ["Ti", "3b", 0, 0, 0.5], ["N", "6c", 0, 0, 0.252]], "relaxed_in": "r²SCAN", "starting_structure": "a calculated one from the Materials Project"}, "values": {"band_gap_eV": 0.0}, "ground_state": {"method": "r²SCAN", "program": "dft", "energy_above_hull_meV_per_atom": 29, "band_gap_eV": 0.0, "magnetic_order": "ferrimagnetic"}, "notes_on_the_results": {"notes": ["It isn't counted as a half-metal in HSE06: the majority spin has a gap of 1.81 eV, but the Fermi level lies at or beyond its upper edge."]}, "run_times": {"this_property": ["HSE06 single point with band energies, 3 runs (4 atoms, 500 k-points, spin-polarised): from 18 s to 21 s (both of those: bands at 8 k-points) on 16 vCPUs (AMD EPYC), summing to 57 s.", "PBEsol+U single point, 6 runs (4 atoms, 64 k-points, spin-polarised): 3 to 14 s each on 4 vCPUs (AMD EPYC), summing to 39 s.", "PBEsol+U search for the lowest filling of the orbitals (4 atoms, 64 k-points, spin-polarised, light settings): 18 s on 4 vCPUs (AMD EPYC).", "PBEsol+U single point, 3 runs (4 atoms, 64 k-points, spin-polarised): 5 to 6 s each on 4 vCPUs (AMD EPYC), summing to 16 s.", "Together these used 20 vCPU-minutes."]}}